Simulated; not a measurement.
{"formula": "Cs2RbBr3", "space_group": "P-3m1", "property": "band gap", "method": {"name": "HSE06, without phonons or spin–orbit coupling, but for the values that name the coupling", "program": "dft"}, "notes": ["The change that spin–orbit coupling makes to the gap is from HSE06 made self-consistent with it."], "structure": {"cell": {"a": 5.004, "c": 12.352}, "sites": [["Cs", "2d", "1/3", "2/3", 0.3265], ["Rb", "1a", 0, 0, 0], ["Br", "1b", 0, 0, 0.5], ["Br", "2d", "1/3", "2/3", 0.8473]], "relaxed_in": "r²SCAN+rVV10", "starting_structure": "a calculated one from the Open Quantum Materials Database"}, "values": {"band_gap_eV": 5.54, "gap_type": "direct", "valence_top_at": "Γ", "conduction_bottom_at": "Γ", "least_direct_gap_eV": 5.54, "band_gap_with_spin_orbit_eV": 5.36, "least_direct_gap_with_spin_orbit_eV": 5.36}, "ground_state": {"method": "r²SCAN+rVV10", "program": "dft", "energy_above_hull_meV_per_atom": 32, "band_gap_eV": 4.85, "magnetic_order": "none"}, "notes_on_the_results": {"on_the_method": {"known_error": "In our tests on ten ionic halides to which it gave 4 to 6 eV, HSE06 was 1.1 to 2.6 eV narrower than the measured band gap."}}, "run_times": {"this_property": ["HSE06 single point with band energies (6 atoms, 36 k-points, bands at 3 k-points): 15 s on 16 vCPUs (Intel Xeon).", "r²SCAN+SOC single point with band energies (6 atoms, 36 k-points, with a search for the band edges over many further k-points): 9 s on 16 vCPUs (AMD EPYC).", "HSE06+SOC single point (6 atoms, 36 k-points): 31 s on 16 vCPUs (AMD EPYC).", "r²SCAN single point, 2 runs (6 atoms): 6 s (50 k-points) and 8 s (144 k-points) on 4 vCPUs (AMD EPYC).", "r²SCAN single point with band energies, 2 runs (6 atoms, 50 k-points): 5 s (bands at 3 k-points) and 12 s (bands at 51 k-points) on 4 vCPUs (AMD EPYC).", "Together these used 17 vCPU-minutes."]}}